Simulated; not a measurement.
{"formula": "K2LaCdF8", "space_group": "Pmmm", "property": "Bader charges", "method": {"name": "r²SCAN, with Bader's analysis of the density", "program": "our DFT code", "known_error": "In our tests on over 100 crystals, our DFT code's and VASP's mean charges of an element differed by 0.01 e in the median, and by about 0.3 e at most, in perchlorates, where our DFT code's match a calculation with all the electrons."}, "notes": ["Sites are numbered by element in the order of the structure's list, and are given only where an element's atoms differ by 0.05 e or more.", "A Bader charge is not an oxidation state: in a salt it's usually smaller, and in an alloy it also counts how the atoms share the space.", "Our own script averages the atoms' charges, and gives any maximum of the density on a bond between two like atoms of a non-metal or metalloid to those atoms.", "The remaining notes are on the crystal's structure and ground state.", "Where the moments lie on non-metals, the gap in r²SCAN can be far narrower than a hybrid functional's.", "r²SCAN can choose the wrong magnetic order, or give one to a crystal that really has none."], "caution": "The crystal's structure or ground state is in some doubt; see the notes after the results.", "structure": {"cell": {"a": 4.266, "b": 6.038, "c": 7.637}, "sites": [["K", "2q", 0, 0, 0.2537], ["La", "1f", 0.5, 0.5, 0], ["Cd", "1h", 0.5, 0.5, 0.5], ["F", "2m", 0, 0.2854, 0], ["F", "2n", 0, 0.3364, 0.5], ["F", "4v", 0.5, 0.274, 0.2626]], "relaxed_in": "r²SCAN", "starting_structure": "a calculated one from the Alexandria database"}, "values": {"mean_charges_e": {"K": 0.9, "La": 2.38, "Cd": 1.54, "F": -0.71}, "charges_of_unlike_sites_e": {"F1": -0.82, "F2": -0.43, "F3": -0.8}, "mean_basin_volumes_Å3": {"K": 18.6, "La": 18.5, "Cd": 13.6, "F": 15.2}}, "ground_state": {"method": "r²SCAN", "program": "our DFT code", "energy_above_hull_meV_per_atom": 63, "magnetic_order": "ferromagnetic", "kind_of_order_is_decided_in_this_method": false}, "notes_on_the_results": {"notes": ["The basins leave out 3% of the cell, where the density is under 0.001 electrons per bohr³.", "The remaining notes are on the crystal's structure and ground state.", "The magnetic order is undecided, since the lowest states are too close to rank with confidence."]}, "run_times": {"this_property": ["Our DFT code, r²SCAN single point with Bader charges (12 atoms, 200 k-points, spin-polarised): 87 s on 4 vCPUs (Intel Xeon)."]}}